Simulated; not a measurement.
{"formula": "K2AuP", "space_group": "Cmcm", "property": "band gap under pressure", "method": {"name": "r²SCAN+rVV10, from cells of slightly less and more volume with the shape and atoms relaxed, at 0 K", "program": "dft", "known_error": "In our tests of r²SCAN on nine mostly stiff crystals without moments, the gap's dE/d ln V was on average 1.0 eV from the measured one and its dE/dP 7 meV per GPa, though a soft crystal's error per GPa can be many times that."}, "notes": ["The slopes leave out spin–orbit coupling, which can change them.", "The remaining notes are on the crystal's structure and ground state.", "The gap in r²SCAN+rVV10 is typically 20 to 30% too narrow, by our tests."], "caution": "Some of these results are doubtful; see the notes after them.", "structure": {"cell": {"a": 9.68, "b": 7.396, "c": 6.086}, "sites": [["K", "8g", 0.1716, 0.3541, 0.25], ["Au", "4a", 0, 0, 0], ["P", "4c", 0, 0.7485, 0.25]], "relaxed_in": "r²SCAN+rVV10", "starting_structure": "a measured one from the Crystallography Open Database"}, "values": {"gap_slope_with_pressure_meV_per_GPa": -19.5, "gap_slope_with_log_volume_eV": 0.51, "least_direct_gap_slope_with_log_volume_eV": 0.51, "hydrostatic_bulk_modulus_GPa": 26.2}, "ground_state": {"method": "r²SCAN+rVV10", "program": "dft", "energy_above_hull_meV_per_atom": 0, "band_gap_eV": 1.11, "band_gap_with_spin_orbit_eV": 1.01, "magnetic_order": "none"}, "notes_on_the_results": {"notes": ["With 2% less and more volume (steps of 0.02 in ln V), and the shape and atoms relaxed, the pressure changes by +0.56 and −0.49 GPa, which is a bulk modulus of 26.2 GPa. Each 1% of volume changes a by 0.36%, b by 0.08% and c by 0.56%.", "The r²SCAN+rVV10 gap changes by −11 meV when squeezed and by +10 meV when stretched, so dE/d ln V is 0.51 eV and dE/dP is −19.5 meV per GPa.", "The gap stays direct, so the least direct gap has nearly the same slope.", "A slope of under 1 eV in the volume is within the method's error, so even its sign is unsure."]}, "run_times": {"this_property": ["r²SCAN+rVV10 relaxation in a fixed cell, 8 runs (8 atoms, 180 k-points): from 7 s (2 steps) to 13 s (4 steps) on 16 vCPUs (AMD EPYC), summing to 75 s.", "r²SCAN+rVV10 single point with band energies, 3 runs (8 atoms, bands at 58 k-points): from 11 s (36 k-points) to 12 s (48 k-points) on 4 vCPUs (AMD EPYC), summing to 35 s.", "Together these used 22 vCPU-minutes."]}}